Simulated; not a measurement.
{"formula": "Ba2Y3Si2O8F5", "space_group": "Pba2", "property": "surface energy and band edges", "of": {"face": "(1 0 0)", "termination": "F, with O at 0.76 Å beneath it as cut"}, "method": {"name": "r²SCAN on a slab, with HSE06 for the band edges that are marked so", "program": "dft", "known_error": "In our tests on ten faces, ionisation energies were on average 0.4 eV off in HSE06 and 0.8 in r²SCAN, and up to 1.1 and 1.7 too low (MgO), and seven faces' affinities 0.3 and 0.4 eV off on average, and up to 0.9 and 1.2; the surface energy is untested."}, "notes": ["The band edges are the crystal's own, and leave out the face's states in the gap.", "The cut isn't flat, but goes round some atoms.", "The cut breaks 9.3 Ba–O (2.67 to 2.87 Å), 6.2 Y–O (2.24 to 2.32 Å), 3.1 Ba–F (2.95 Å) and 3.1 Y–F (2.39 Å) bonds per nm², for the two new faces together.", "The slab is bare and stoichiometric. A learned potential (PET-OMat) chose its cut and starting positions, from which r²SCAN relaxed it, with its middle held. A reconstruction may have been missed.", "The remaining notes are on the crystal's structure and ground state.", "The gap in r²SCAN is typically 20 to 30% too narrow, by our tests."], "caution": "Some of these results are doubtful; see the notes after them.", "structure": {"cell": {"a": 8.874, "b": 12.647, "c": 5.095}, "sites": [["Ba", "4c", 0.1414, 0.2945, 0], ["Y", "2a", 0, 0, 0.0042], ["Y", "4c", 0.1781, 0.5609, 0.444], ["Si", "4c", 0.0766, 0.8429, 0.4386], ["O", "4c", 0.0825, 0.8581, 0.7536], ["O", "4c", 0.0885, 0.1264, 0.3176], ["O", "4c", 0.1222, 0.7259, 0.3339], ["O", "4c", 0.1873, 0.9259, 0.2804], ["F", "2b", 0, 0.5, 0.1551], ["F", "4c", 0.0622, 0.4102, 0.6093], ["F", "4c", 0.2273, 0.0779, 0.8436]], "relaxed_in": "r²SCAN", "starting_structure": "a measured one from the Crystallography Open Database", "slab": {"atoms": 120, "thickness_A": 26.6, "surface_cell": {"a": 5.09, "b": 12.65, "gamma": 90.0}}}, "values": {"surface_energy_J_per_m2": 1.13, "ionisation_energy_eV": 6.74, "electron_affinity_eV": 1.12, "ionisation_energy_hse06_eV": 7.55, "electron_affinity_hse06_eV": 0.85, "gap_at_face_eV": 4.23, "filled_surface_states_above_valence_top_eV": 1.11, "empty_surface_states_below_conduction_bottom_eV": 0.28, "tensile_surface_stress_averaged_over_directions_N_per_m": 1.2, "outer_atoms_move_out_from_slab_middle_A": {"F": -0.19}}, "ground_state": {"method": "r²SCAN", "program": "dft", "energy_above_hull_meV_per_atom": 3, "magnetic_order": "none"}, "notes_on_the_results": {"notes": ["Relaxing moves F atoms by up to 1.7 Å, so the values are of a face that has rearranged, and may no longer end as it was cut.", "The lowest of the face's empty states lies only 1.40 eV under the vacuum level, and so may reach well outside the face."]}, "run_times": {"this_property": ["The learned potential PET-OMat, first guess at the structure, which DFT may not use (40 atoms): 8 s on 4 vCPUs (AMD EPYC).", "The learned potential PET-OMat, screening and relaxations of candidate slabs, 5 runs: from 11 s (at most 128 atoms) to 18 min (at most 128 atoms, 12 faces) on 16 vCPUs (AMD EPYC), summing to 31 min.", "r²SCAN relaxation in a fixed cell, 4 runs (8 k-points, cell with vacuum): from 40 s (40 atoms, 9 steps) to 1.9 min (120 atoms, 8 steps) on 16 vCPUs (AMD EPYC), summing to 4.9 min.", "r²SCAN single point, 11 runs: from 17 s (80 atoms, 3 k-points, cell with vacuum) to 9.6 min (120 atoms, 44 k-points, cell with vacuum) on 16 vCPUs (AMD EPYC), summing to 29 min.", "r²SCAN single point, 3 runs (40 atoms): from 34 s (24 k-points) to 46 s (32 k-points) on 4 vCPUs (AMD EPYC), summing to 2.0 min.", "r²SCAN single point (240 atoms, 21 k-points, cell with vacuum): 9.0 min on 32 vCPUs (AMD EPYC).", "r²SCAN single point with band energies, 2 runs (cell with vacuum): 1.9 min (80 atoms, 12 k-points, bands at 29 k-points) and 3.3 min (120 atoms, 8 k-points, bands at 22 k-points) on 16 vCPUs (AMD EPYC).", "r²SCAN single point with band energies, 2 runs (40 atoms, bands at 1 k-point): 35 s (16 k-points) and 38 s (18 k-points) on 4 vCPUs (AMD EPYC).", "HSE06 single point with band energies (40 atoms, 18 k-points, bands at 3 k-points): 61 s on 32 vCPUs (AMD EPYC).", "HSE06 single point (80 atoms, 3 k-points, cell with vacuum): 85 s on 16 vCPUs (AMD EPYC).", "Together these used 25 vCPU-hours.", "These runs were for 4 cuts of its faces together."]}}